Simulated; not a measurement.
{"formula": "PrTl3", "space_group": "Pm-3m", "property": "optical response and colour of a metal", "method": {"name": "r²SCAN", "program": "our DFT code", "known_error": "In our tests on 21 metals, its reflectance near 633 nm missed the measured one by 4 percentage points in the median, but by 19 to 28 in copper, TiN and AuAl₂, and in an earlier test by 38 in VN."}, "notes": ["The spectrum is that of independent particles, without local fields or spin–orbit coupling. The free electrons' damping isn't calculated, but taken as 0.1 eV. The transitions between bands are smeared by 0.1 eV, and their lifetimes, which would smooth peaks and dips, are left out.", "A reflectance is a flat surface's at normal incidence, and the colour is that of its mirror reflection in daylight. They and ε are means over polarisations. The film is free-standing and has that mean ε, and the sunlight is AM1.5G. The sphere is far smaller than the wavelength, and a value for a range is a mean over photon energy.", "The 4f electrons of Pr are held in the core, so every transition from or to them is missing.", "The lowest plasmon is taken as the first energy at which ε₁ rises through zero with an ε₂ under 2, or under 5 if that zero is sharp. The strongest peak of energy loss can lie far higher. Over 8 eV ε₁ often grazes zero, so the plasmon can be many eV wide, and another zero could have counted. Its energy hasn't been tested against measurement.", "The remaining notes are on the crystal's structure and ground state.", "Pr is calculated as trivalent, with its 4f electrons held in the core, so their moment and levels are left out. Its PAW file is pslibrary's, regenerated with an added f projector that was set by agreement with VASP.", "The ground state's values with spin–orbit coupling are our DFT code's without it, plus the changes that VASP finds in r²SCAN, since our DFT code can't add it with our PAW files that hold 4f electrons in the core."], "caution": "The crystal's structure or ground state is in some doubt; see the notes after the results.", "structure": {"cell": {"a": 4.819}, "sites": [["Pr", "1a", 0, 0, 0], ["Tl", "3c", 0, 0.5, 0.5]], "relaxed_in": "r²SCAN", "starting_structure": "a measured one from the Crystallography Open Database"}, "values": {"unscreened_plasma_energy_of_free_electrons_eV": 5.91, "lowest_plasmon_eV": 10.93, "interband_onset_eV": null, "reflectance_percent": {"450 nm": 59, "550 nm": 71, "633 nm": 71, "650 nm": 71}, "permittivity_at_633_nm": {"ε1": -16, "ε2": 21}, "interband_ε2": {"0.5 eV": 94, "0.75 eV": 58, "1 eV": 40, "1.25 eV": 33, "1.5 eV": 26, "2 eV": 19, "3 eV": 11, "5 eV": 4.8}, "plasmonic_quality_−ε1/ε2_at_633_nm": 0.77, "colour_CIELAB": {"L*": 87, "a*": -3, "b*": 8, "C*": 8}, "sunlight_absorbed_by_an_opaque_piece_percent": 27, "daylight_through_a_10_nm_film_percent": 23, "absorption_of_a_small_sphere_in_water_um2_per_um3": {"400 to 700 nm": 16, "700 to 1350 nm": 3.4}, "mean_interband_ε2_from_800_to_2500_nm": 45}, "ground_state": {"method": "r²SCAN", "program": "our DFT code", "energy_above_hull_meV_per_atom": 0, "magnetic_order_without_4f_moments": "none"}, "notes_on_the_results": {"notes": ["With the transitions between bands, the lowest plasmon lies at 10.93 eV, where the mean ε₁ rises through zero and ε₂, with the free electrons' part, is 0.45.", "The mean ε₂ of the transitions between bands is already over 1 at 0.3 eV, the lowest energy that is looked at, so no onset is given. A clear window, in which it stays under 1 just above the plasmon, is looked for only where the plasmon lies under 5 eV.", "The absorption of a small sphere of it in water has no strong, clear peak between 0.5 and 5 eV, but rises to 109 μm² per μm³ by 5 eV. The sphere's plasmon needs ε₁ near −3.5 and a small ε₂.", "The remaining notes are on the crystal's structure and ground state.", "Learned potentials relaxed some other structures of this formula and put them higher, and DFT didn't calculate them, so one may still be lower.", "Spin–orbit coupling takes the ground state's density of states at the Fermi level from 0.47 to 0.59 per eV per atom."]}, "run_times": {"this_property": ["Our DFT code, r²SCAN single point with independent-particle optics (4 atoms, 9×9×9 k-mesh, 37 empty bands): 89 s on 4 vCPUs (AMD EPYC)."]}}